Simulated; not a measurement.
{"formula": "CdP2", "space_group": "Pna2_1", "property": "point defect", "of": {"defect": "Cd vacancy"}, "method": {"name": "HSE06 supercell at one k-point, with the atoms held where r²SCAN left them after a search in PBEsol, and corrected for its size", "program": "VASP 6.6.1, with our DFT code for the band gap and the permittivities, and pydefect 0.10.1 for the correction", "known_error": "This sort of defect wasn't checked systematically, but donors' levels deeper than 0.1 eV were 0.3 eV from measured ones on average, and anion vacancies' 0.5 eV."}, "notes": ["Charges from +4 to −2 were calculated, in a supercell of 48 atoms whose images lie 10.9 Å apart. There, at one mean-value k-point, away from Γ, VASP relaxed 23 defect structures with PBEsol, and then, with r²SCAN, the best at each charge that the defect held. A relaxation stops, often at its first step in the second functional, once it is predicted to gain under 4 meV more in the first or 8 meV in the second, and that gain is counted. One that runs out of steps may have up to 50 meV left. The size correction (after Kumagai and Oba) uses a static permittivity of 10.4 to 11.0 by axis.", "The remaining notes are on the crystal's structure and ground state.", "The gap in r²SCAN is typically 20 to 30% too narrow, by our tests."], "caution": "Some of these results are doubtful; see the notes after them.", "structure": {"cell": {"a": 9.931, "b": 5.434, "c": 5.202}, "sites": [["Cd", "4a", 0.1522, 0.1009, 0], ["P", "4a", 0.0065, 0.726, 0.1489], ["P", "4a", 0.12, 0.4409, 0.3456]], "relaxed_in": "r²SCAN", "starting_structure": "a measured one from the Crystallography Open Database"}, "values": {"host_band_gap_eV": 2.11, "stable_charges": [0, -1, -2], "further_charges_may_be_stable": true, "transition_levels": [{"charges": "0/-1", "above_valence_band_eV": null, "below_conduction_band_eV": null}, {"charges": "-1/-2", "above_valence_band_eV": null, "below_conduction_band_eV": null}]}, "ground_state": {"method": "r²SCAN", "program": "our DFT code", "energy_above_hull_meV_per_atom": 0, "magnetic_order": "none"}, "notes_on_the_results": {"notes": ["VASP then ran HSE06 on five of the defect's structures and on the perfect cell, with the atoms held. Those are the states that were stable in r²SCAN or might become so, and the hybrid hasn't tested any other charge. The valence-band top is the perfect cell's highest level, moved by r²SCAN's step from its k-point to the true top, and the gap of 2.1 eV is HSE06's by our DFT code.", "A carrier is widely spread in the hybrid. In so small a cell its exchange with itself and the size correction then make its level too deep, so that isn't settled. In our tests such acceptors came out 0.15 to 0.35 eV deeper than measured.", "A charge of +1 isn't counted, since its last carriers are probably the band's own, which only so small a cell holds near the defect.", "As the Fermi level rises through the gap, the defect's charge seems to go from +1 to 0, then −1, then −2. (+1/0) isn't settled, and came out 0.34 eV above the valence-band top and 1.77 eV below the conduction-band bottom. (0/−1) isn't settled, and came out 0.36 eV above the valence-band top and 1.75 eV below the conduction-band bottom. (−1/−2) isn't settled, and came out 0.76 eV above the valence-band top and 1.36 eV below the conduction-band bottom.", "Counting from the valence-band top, the study from r²SCAN's energies, in the same gap, has (0/−1) at 0.21 eV; (−1/−2) at 0.57 eV.", "At a charge of 0, its 4 nearest P (at first 2.55 to 2.62 Å away) move by up to 0.1 Å outwards and 0.2 Å inwards. At a charge of −1, with one unpaired electron and 41% of the atoms' spin on two P, its 4 nearest P (at first 2.55 to 2.62 Å away) move about 0.1 Å inwards. At a charge of +1, with one unpaired electron and 55% of the atoms' spin on three P, its 4 nearest P (at first 2.55 to 2.62 Å away) move by up to 0.1 Å outwards and 0.2 Å inwards. At a charge of −2, its 4 nearest P (at first 2.55 to 2.62 Å away) move about 0.15 Å inwards.", "At a charge of +1, 0 and −1 a carrier has a wide orbital, which in so small a cell gains up to 0.12 eV too much by exchange with itself, so it may be bound that much less.", "The study in r²SCAN has these doubts, which the hybrid hasn't tested. Two or more of the vacancy's holes can bond the anions around it in many ways, and the search began from few of those. In our tests on cations' vacancies a wider one lowered some states by over 1 eV, and changed the stable charges of 25 of 38, mostly by adding a positive one low in the gap. So at the charges that hold that many holes the energy may be too high, and a stable charge or a level may be missing or wrong.", "Another form of this crystal is 1 meV per atom lower, so this one may be unstable to a distortion that this supercell can't hold."]}, "run_times": {"this_property": ["Our DFT code, r²SCAN single point (12 atoms, 36 k-points): 11 s on 4 vCPUs (AMD EPYC).", "Our DFT code, HSE06 single point with band energies (12 atoms, 54 k-points, bands at 8 k-points): 2.1 min on 16 vCPUs (AMD EPYC).", "Our DFT code, r²SCAN single point with band energies (12 atoms, 64 k-points, bands at 4 k-points): 14 s on 4 vCPUs (AMD EPYC).", "Our DFT code, r²SCAN DFPT Γ-point phonons, permittivity and Born charges with their ground state (12 atoms, 75 k-points, 75-point k-mesh for the density and further k-points of its own for the field's response): 48 s on 16 vCPUs (AMD EPYC).", "pydefect, finite-size charge corrections, 30 runs: 2 s each on 4 vCPUs, summing to 60 s.", "Its runs, timed or not, include those on the perfect crystal, and the semilocal search for the defect's structures."]}}